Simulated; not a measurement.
{"formula": "Ti12NbSn3", "space_group": "Pmmm", "property": "a calculation that gave no result", "of": {"calculation": "magnetocrystalline anisotropy", "settings": {"functional": "r2SCAN", "self-consistent": false}}, "method": {"name": "magnetocrystalline anisotropy, for the crystal as relaxed in r²SCAN", "program": "dft"}, "notes": ["The remaining notes are on the crystal's structure and ground state.", "r²SCAN can give a metal moments that are too large, or that the real one lacks, and can choose the wrong order."], "caution": "The crystal's structure or ground state is in some doubt; see the notes after the results.", "structure": {"cell": {"a": 5.246, "b": 5.28, "c": 10.382}, "sites": [["Ti", "2i", 0.2529, 0, 0], ["Ti", "2j", 0.2519, 0, 0.5], ["Ti", "2r", 0, 0.5, 0.1249], ["Ti", "2r", 0, 0.5, 0.3794], ["Ti", "4v", 0.5, 0.2498, 0.2411], ["Nb", "1f", 0.5, 0.5, 0], ["Sn", "1h", 0.5, 0.5, 0.5], ["Sn", "2q", 0, 0, 0.252]], "relaxed_in": "r²SCAN", "starting_structure": "a calculated one from the Alexandria database"}, "ground_state": {"method": "r²SCAN", "program": "dft", "energy_above_hull_meV_per_atom": 30, "magnetic_order": "ferrimagnetic", "kind_of_order_is_decided_in_this_method": false}, "notes_on_the_results": {"notes": ["The anisotropy is not settled, since the spins' response to spin–orbit coupling could not be solved.", "The remaining notes are on the crystal's structure and ground state.", "The magnetic order is undecided, since the lowest states are too close to rank with confidence."]}, "run_times": {"this_calculation": ["r²SCAN single point with force-theorem magnetic anisotropy, stopped by an error (16 atoms, 128 k-points, spin-polarised): 78 s on 16 vCPUs (AMD EPYC)."]}}